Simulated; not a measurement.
{"formula": "SrScF5", "space_group": "Immm", "property": "refractive index and optical absorption", "method": {"name": "r²SCAN by independent particles, moved to HSE06's gap, without excitons, local fields, phonons or spin–orbit coupling", "program": "dft", "known_error": "In our tests on 54 crystals with direct gaps over 1.2 eV, it missed the refractive index measured below the gap by 3% on average, while Abbe numbers were about a quarter too high, and absorption near the edge was often only half the measured."}, "notes": ["The onsets rest on HSE06's gap, which is too narrow in such halides, and leave out excitons, which lower a real edge and so take back part of that error. In our tests on five, that gap lay from 1.5 eV under the measured edge of absorption to 0.3 above it.", "The remaining notes are on the crystal's structure and ground state.", "The gap of a halide in r²SCAN is typically 25 to 35% too narrow, by our tests."], "structure": {"cell": {"a": 4.074, "b": 6.912, "c": 8.677}, "sites": [["Sr", "2a", 0, 0, 0], ["Sc", "2c", 0.5, 0.5, 0], ["F", "2d", 0.5, 0, 0.5], ["F", "4h", 0, 0.294, 0.5], ["F", "4i", 0, 0, 0.2721]], "relaxed_in": "r²SCAN", "starting_structure": "a calculated one from the Alexandria database"}, "values": {"refractive_index_at_long_wavelengths": 1.41, "electronic_permittivity": 1.98, "refractive_index_at_589_nm": 1.41, "refractive_index_at_589_nm_by_polarisation": {"along a": 1.41, "along b": 1.4, "along c": 1.43}, "birefringence_at_long_wavelengths": 0.025, "birefringence_at_589_nm": 0.027, "abbe_number": 88, "onset_of_direct_absorption_at_1_per_μm_eV": 9.41, "onset_above_band_gap_eV": 0.4, "onset_of_direct_absorption_at_10_per_μm_eV": 9.46, "direct_absorption_at_589_nm_per_μm": 0, "efficiency_of_an_ideal_solar_cell_0.5_μm_thick_by_direct_absorption_percent": 0.0}, "ground_state": {"method": "r²SCAN", "program": "dft", "energy_above_hull_meV_per_atom": 61, "magnetic_order": "none"}, "notes_on_the_results": {"notes": ["Every transition is moved up by 1.75 eV, which makes the least direct gap 9.01 eV, as in HSE06. That is also its band gap.", "The transition across r²SCAN's least direct gap, at Γ, is forbidden or nearly so: its Kane energy 2|p|²/m is under 0.01 eV. The first transition at that point whose mean Kane energy is 1 eV or more lies 0.56 eV higher.", "Direct absorption that is under 1 per μm, but can still matter in a thick piece, begins at the least direct gap of 9.01 eV.", "Some polarisation reaches 1 per μm at 9.32 eV, and at 9.48 eV all of them do, a spread of 0.16 eV. By axis, it is first reached at 9.32 eV along a, 9.48 eV along b and 9.41 eV along c. In between, the strongest absorption falls back to 1.5 per μm, at 9.41 eV.", "Up to 16 eV, the mean ε₂, smoothed by 0.1 eV, has peaks of 2.7 at 10.0 eV, 1.6 at 10.6 eV and 2.7 at 12.7 eV."]}, "run_times": {"this_property": ["HSE06 single point with band energies (7 atoms, 45 k-points, bands at 6 k-points): 7 s on 16 vCPUs (AMD EPYC).", "r²SCAN single point with independent-particle optics (7 atoms, 144 k-points, 67 bands, k·p interpolation between the k-points): 37 s on 4 vCPUs (AMD EPYC).", "r²SCAN single point with independent-particle optics (7 atoms, 144 k-points, 1 k-point for the optics, 29 empty bands): 8 s on 4 vCPUs (AMD EPYC).", "Together these used 4.9 vCPU-minutes."]}}